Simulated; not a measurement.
{"formula": "Ba3Pd4Bi2", "space_group": "C2/m", "property": "Bader charges", "method": {"name": "r²SCAN+rVV10, with Bader's analysis of the density", "program": "our DFT code", "known_error": "In our tests on over 100 crystals, our DFT code's and VASP's mean charges of an element differed by 0.01 e in the median, and by about 0.3 e at most, in perchlorates, where our DFT code's match a calculation with all the electrons."}, "notes": ["Sites are numbered by element in the order of the structure's list, and are given only where an element's atoms differ by 0.05 e or more.", "A Bader charge is not an oxidation state: in a salt it's usually smaller, and in an alloy it also counts how the atoms share the space.", "Our own script averages the atoms' charges, and gives any maximum of the density on a bond between two like atoms of a non-metal or metalloid to those atoms.", "Electrons between the atoms, as in an electride, count as an atom's unless the density has a maximum there.", "The values leave out spin–orbit coupling."], "structure": {"cell": {"a": 11.415, "b": 4.82, "c": 9.153, "beta": 97.69}, "sites": [["Ba", "2a", 0, 0, 0], ["Ba", "4i", 0.3693, 0, 0.6182], ["Pd", "4i", 0.0777, 0, 0.6284], ["Pd", "4i", 0.2507, 0, 0.9144], ["Bi", "4i", 0.332, 0, 0.2156]], "relaxed_in": "r²SCAN+rVV10", "starting_structure": "a calculated one from the Alexandria database"}, "values": {"mean_charges_e": {"Ba": 1.24, "Pd": -0.69, "Bi": -0.48}, "charges_of_unlike_sites_e": {"Ba1": 1.3, "Ba2": 1.21, "Pd1": -0.8, "Pd2": -0.58}, "mean_basin_volumes_Å3": {"Ba": 27.9, "Pd": 24.6, "Bi": 33.7}}, "ground_state": {"method": "r²SCAN+rVV10", "program": "our DFT code", "energy_above_hull_meV_per_atom": 50, "magnetic_order": "none"}, "run_times": {"this_property": ["Our DFT code, r²SCAN+rVV10 single point with Bader charges (9 atoms, 400 k-points): 23 s on 16 vCPUs (AMD EPYC)."]}}